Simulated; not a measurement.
{"formula": "VZnGa2", "space_group": "I-4m2", "property": "phonon-limited electrical resistivity", "method": {"name": "An attempt at harmonic phonons and their coupling to the electrons by linear response in r²SCAN, without spin–orbit coupling, and then at the Boltzmann equation, whose result our own script scales to the converged plasma energy", "program": "dft", "known_error": "In our tests it gave 0.35 to 1.6 times the measured resistivities of 37 compounds, and typically 0.85 times."}, "notes": ["The remaining notes are on the crystal's structure and ground state.", "r²SCAN can give a metal moments that are too large, or that the real one lacks, and can choose the wrong order."], "caution": "Some of these results are doubtful; see the notes after them.", "values": {"resistivity_300K_microohm_cm": null}, "structure": {"cell": {"a": 3.677, "c": 8.52}, "sites": [["V", "2a", 0, 0, 0], ["Zn", "2c", 0, 0.5, 0.25], ["Ga", "2b", 0, 0, 0.5], ["Ga", "2d", 0, 0.5, 0.75]], "relaxed_in": "r²SCAN", "starting_structure": "a calculated one from the Alexandria database"}, "ground_state": {"method": "r²SCAN", "program": "dft", "energy_above_hull_meV_per_atom": 87, "magnetic_order": "ferromagnetic"}, "notes_on_the_results": {"notes": ["No value is given. The ground state has moments, which a run in PBEsol didn't keep, and this calculation is of the crystal without them.", "The run's numbers follow all the same. They may be far off.", "The DFT code relaxed the crystal again in r²SCAN, where its volume is 1.2% smaller. Linear response gave its harmonic phonons and their coupling to the electrons, on a mesh that stands for a supercell 13 Å wide. The electrons' smearing of 0.4 eV, with which the phonons were calculated, can hide a weak charge-density wave.", "By the Boltzmann equation, phonons give a perfect crystal 17.1 μΩ cm at 300 K, as the inverse of its mean conductivity. It is 17.9 in the plane of a and b, and 15.6 along c.", "Carriers, in r²SCAN: a plasma energy of 3.88 eV, 0.42 states per eV per atom at the Fermi level, and a root mean square speed of 0.44 × 10⁶ m/s. The plasma energy is a root mean square over directions.", "Scattering: λ = 0.22, and λ_tr = 0.24 with each collision counted by how much it turns the current. Half of λ_tr comes from phonons under 19.1 meV. The lifetime, by Drude's formula, is 19.0 fs.", "In μΩ cm, the resistivity is 1207 λ_tr over the square of the plasma energy in eV, times 0.94 for how fully 300 K excites the phonons, and times 0.96 for the rest: the current favours the states that scatter least, and the bands change within kT of the Fermi level. With only the temperature and the phonons' excitation changed, as in Ziman's formula, it rises by 0.374% per K at 300 K, and falls to 2.2 μΩ cm at 77 K, where that formula errs high.", "The mean free path, weighted by the current, is 9.66 nm. A square wire 8 nm wide along c, the best of three directions at right angles, would have 27.9 μΩ cm, if its walls scatter every electron diffusely.", "By Drude's formula, the resistivity is scaled from the plasma energy on the Fermi surface's mesh to the converged one. The mean free path isn't scaled, and its change with the mesh isn't given. With an eighth of the points on the mesh for the Fermi surface, the resistivity comes out 3% higher, and changes by up to 3% along single directions, and the wire's differs by 2%. The full mesh's density of states is within 3% of the converged one. The phonons' own mesh wasn't refined. The phonons were calculated directly at only some of the wavevectors that would double the primitive cell, so an instability there could be missed. They are only interpolated at q = (0.5, 0, 0.5) in the reciprocal axes of the cell that is given."]}, "run_times": {"this_property": ["r²SCAN single point (4 atoms, 147 k-points): 2 s on 4 vCPUs (AMD EPYC).", "r²SCAN relaxation (4 atoms, 600 k-points, 5 steps): 16 s on 4 vCPUs (AMD EPYC).", "r²SCAN relaxation (4 atoms, 3,888 k-points, 3 steps): 11 s on 16 vCPUs (AMD EPYC).", "r²SCAN DFPT electron–phonon coupling with its ground state, Boltzmann resistivity and Eliashberg equations (4 atoms, 256 k-points, 32-point q-mesh, 6,912-point fine k- and q-mesh): 30 min on 16 vCPUs (AMD EPYC).", "Together these used 8.2 vCPU-hours."]}}